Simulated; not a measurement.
{"formula": "Mg15In4Ga", "space_group": "P4/mmm", "property": "optical response and colour of a metal", "method": {"name": "r²SCAN", "program": "dft", "known_error": "In our tests on 21 metals, its reflectance near 633 nm missed the measured one by 4 percentage points in the median, but by 19 to 28 in copper, TiN and AuAl₂, and in an earlier test by 38 in VN."}, "notes": ["The spectrum is that of independent particles, without local fields or spin–orbit coupling. The free electrons' damping isn't calculated, but taken as 0.1 eV. The transitions between bands are smeared by 0.1 eV, and their lifetimes, which would smooth peaks and dips, are left out.", "A reflectance is a flat surface's at normal incidence, and the colour is that of its mirror reflection in daylight. They and ε are means over polarisations. The film is free-standing and has that mean ε, and the sunlight is AM1.5G. The sphere is far smaller than the wavelength, and a value for a range is a mean over photon energy. The dip is the lowest clear local minimum from 390 to 750 nm, and its place is only rough.", "The lowest plasmon is taken as the first energy at which ε₁ rises through zero with an ε₂ under 2, or under 5 if that zero is sharp. The strongest peak of energy loss can lie far higher. Over 8 eV ε₁ often grazes zero, so the plasmon can be many eV wide, and another zero could have counted. Its energy hasn't been tested against measurement."], "values": {"unscreened_plasma_energy_of_free_electrons_eV": 7.4, "least_unscreened_plasma_energy_over_polarisations_eV": 7.22, "polarisation_of_plasmon_and_onset": "none, as they are those of the mean ε", "lowest_plasmon_eV": 11.54, "interband_onset_eV": null, "reflectance_percent": {"450 nm": 82, "550 nm": 80, "633 nm": 84, "650 nm": 84}, "permittivity_at_633_nm": {"ε1": -28, "ε2": 17}, "dip_in_reflectance": {"wavelength_nm": 520, "reflectance_percent": 79}, "interband_ε2": {"0.5 eV": 57, "0.75 eV": 26, "1 eV": 45, "1.25 eV": 64, "1.5 eV": 32, "2 eV": 15, "3 eV": 6.5, "5 eV": 1.1}, "plasmonic_quality_−ε1/ε2_at_633_nm": 1.7, "colour_CIELAB": {"L*": 92, "a*": 2, "b*": -1, "C*": 2}, "sunlight_absorbed_by_an_opaque_piece_percent": 17, "daylight_through_a_10_nm_film_percent": 19, "width_of_hyperbolic_range_eV": 0.0, "absorption_of_a_small_sphere_in_water_um2_per_um3": {"400 to 700 nm": 7.5, "700 to 1350 nm": 1.8}, "mean_interband_ε2_from_800_to_2500_nm": 43}, "structure": {"cell": {"a": 4.439, "c": 22.141}, "sites": [["Mg", "1a", 0, 0, 0], ["Mg", "2e", 0, 0.5, 0.5], ["Mg", "2g", 0, 0, 0.1957], ["Mg", "2g", 0, 0, 0.3986], ["Mg", "4i", 0, 0.5, 0.0941], ["Mg", "4i", 0, 0.5, 0.2972], ["In", "2h", 0.5, 0.5, 0.1961], ["In", "2h", 0.5, 0.5, 0.3985], ["Ga", "1c", 0.5, 0.5, 0]], "relaxed_in": "r²SCAN", "starting_structure": "a calculated one from the Alexandria database"}, "ground_state": {"method": "r²SCAN", "program": "dft", "energy_above_hull_meV_per_atom": 12, "magnetic_order": "none"}, "notes_on_the_results": {"notes": ["The free electrons' plasma energy is 7.40 eV (7.5 across c and 7.2 along c). With the transitions between bands, the lowest plasmon lies at 11.54 eV, where the mean ε₁ rises through zero and ε₂, with the free electrons' part, is 0.08.", "Up to 8 eV, the mean ε₂ of the transitions between bands has a local peak of 67 at 1.2 eV. It is already over 1 at 0.3 eV, the lowest energy that is looked at, so no onset is given. A clear window, in which it stays under 1 just above the plasmon, is looked for only where the plasmon lies under 5 eV.", "The absorption of a small sphere of it in water has no strong, clear peak between 0.5 and 5 eV, but rises to 151 μm² per μm³ by 5 eV. The sphere's plasmon needs ε₁ near −3.5 and a small ε₂."]}, "run_times": {"this_property": ["r²SCAN single point with independent-particle optics (20 atoms, 144 k-points, 36-point k-mesh for the optics, 238 bands, k·p interpolation between the k-points): 9.8 min on 4 vCPUs (Intel Xeon)."]}}